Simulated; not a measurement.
{"formula": "BaAg2P4", "space_group": "Fddd", "property": "band gap", "method": {"name": "HSE06, without phonons or spin–orbit coupling", "program": "dft", "known_error": "In our tests HSE06 closed several narrow gaps, of up to 0.3 eV, and an optical one of 0.75 eV. A zero can also be false where the real crystal has a lower symmetry."}, "structure": {"origin_choice": 2, "cell": {"a": 5.645, "b": 10.609, "c": 20.48}, "sites": [["Ba", "8a", 0.125, 0.125, 0.125], ["Ag", "16g", 0.125, 0.125, 0.5015], ["P", "32h", 0.0437, 0.3153, 0.5772]], "relaxed_in": "r²SCAN", "starting_structure": "a calculated one, made by putting other elements into a structure from the Materials Project or the Crystallography Open Database and relaxing it with the learned potential PET-OMat"}, "values": {"band_gap_eV": 0.0}, "ground_state": {"method": "r²SCAN", "program": "dft", "energy_above_hull_meV_per_atom": 34, "band_gap_eV": 0.0, "magnetic_order": "none"}, "notes_on_the_results": {"notes": ["The valence and conduction bands overlap, by at least 0.29 eV."]}, "run_times": {"this_property": ["HSE06 single point with band energies (14 atoms, 75 k-points, bands at 7 k-points): 35 s on 16 vCPUs (AMD EPYC)."]}}